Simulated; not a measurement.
{"formula": "CaAgAu2", "space_group": "P4/mmm", "property": "orbital make-up of the electronic states", "method": {"name": "r²SCAN, with Löwdin's projections of the states", "program": "our DFT code", "known_error": "In our tests on 61 crystals, our DFT code and VASP agreed within 0.05 eV on a centre and 1 point on a share nine times in ten, but another choice of orbitals often changes a share by 10 to 60% of itself, and typically moves a centre by 0.1 eV, or by 0.3 for an early metal's d and 0.7 for a metal's p."}, "notes": ["Our DFT code projects the states on free atoms' orbitals, made orthogonal by Löwdin's method, and our own script averages over energy, so counts and shares are approximate.", "A shell's centre is the mean energy of the middle 80% of its filled states, over all its element's atoms, and its marks are the means around their 10% and 90% points. Its count includes its share of the bonds, so a formally empty shell has one too.", "Energies are from the Fermi level, and states are counted down to −12 eV. A shell may have gaps between its marks, so its centre is a mean and needn't be a level. Weight in a distant band can pull a mark far out, and the centre too.", "Densities of states are of both spins, and are converged to about 5%, except beside narrow peaks and in dips. Those at the Fermi level are averaged over about 0.1 eV, so beside a steep edge they take in its tail.", "The empty d shell of Ca is projected on for the shares, and not for the counts.", "The d shell of Ca is wide enough to take in part of the neighbours' states, so its weight at the Fermi level can be too high.", "These states are calculated without spin–orbit coupling, which would split Au 5d."], "caution": "Some of these results are doubtful; see the notes after them.", "structure": {"cell": {"a": 3.589, "c": 6.312}, "sites": [["Ca", "1a", 0, 0, 0], ["Ag", "1b", 0, 0, 0.5], ["Au", "2h", 0.5, 0.5, 0.2738]], "relaxed_in": "r²SCAN", "starting_structure": "a calculated one from the Alexandria database"}, "values": {"filled_shells": {"Ag 4d": {"electrons_per_atom": 9.9, "centre_eV": -4.58, "lower_mark_eV": -5.8, "upper_mark_eV": -3.1}, "Au 5d": {"electrons_per_atom": 9.8, "centre_eV": -4.29, "lower_mark_eV": -5.6, "upper_mark_eV": -3.1}}, "states_at_the_fermi_level_per_eV_per_atom": 0.27, "mean_states_per_eV_per_atom_in_ranges_from_the_fermi_level": {"−1.5 to 0 eV": 0.28, "−0.3 to 0 eV": 0.31, "0 to 0.3 eV": 0.26, "0 to 1.5 eV": 0.29}, "shares_at_the_fermi_level_percent": {"Ca 3d": 29, "Au 5d": 8, "Ag 4d": 2, "the rest": 60}, "states_at_the_fermi_level_per_eV_per_atom_of_its_element": {"Ca 3d": 0.31, "Ag 4d": 0.024, "Au 5d": 0.044}}, "ground_state": {"method": "r²SCAN", "program": "our DFT code", "energy_above_hull_meV_per_atom": 81, "magnetic_order": "none"}, "notes_on_the_results": {"notes": ["Within 1.5 eV of the Fermi level the density of states, per eV and atom and averaged over about 0.1 eV, is highest (0.37) at the upper end of that range. Within 1.5 eV of the Fermi level it is lowest (0.24) at +0.55 eV.", "The rest of the states lies in shells that aren't named, such as most elements' outer s, or in no orbital, as between the atoms. At the Fermi level it is so large that the named shells are a poor description. Most metals' empty p shells aren't projected on, so their neighbours' counts and shares take in part of that weight."]}, "run_times": {"this_property": ["Our DFT code, r²SCAN single point with density of states, 2 runs (4 atoms, 600 k-points, 3,564-point k-mesh for the density of states): 27 s each on 4 vCPUs (Intel Xeon).", "Of these, the runs added for the analysis of the shells (methods run: r²SCAN) used 1.8 vCPU-minutes.", "Of these, the runs added for the analysis of the Fermi level (methods run: r²SCAN) used 1.8 vCPU-minutes.", "A calculation may also rest on runs that weren't added for it."]}}